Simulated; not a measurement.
{"formula": "CuAlO2", "space_group": "P6_3/mmc", "property": "refractive index and optical absorption", "method": {"name": "r²SCAN by independent particles, moved to HSE06's gap, without excitons, local fields, phonons or spin–orbit coupling", "program": "dft", "known_error": "In our tests on 54 crystals with direct gaps over 1.2 eV, it missed the refractive index measured below the gap by 3% on average, while Abbe numbers were about a quarter too high, and absorption near the edge was often only half the measured."}, "notes": ["The onsets share the error of HSE06's gap. In our tests on 80 compounds of Cu or Ag, HSE06 missed the measured gap by 0.35 eV on average, and was usually too narrow.", "Coordinates of k are in the reciprocal axes of the conventional cell.", "The remaining notes are on the crystal's structure and ground state.", "r²SCAN puts Cu's and Ag's filled d levels too high, so such a compound's gap is typically 0.8 to 1.5 eV too narrow, and can close."], "values": {"refractive_index_at_long_wavelengths": 2.14, "electronic_permittivity": 4.6, "refractive_index_at_589_nm": 2.25, "refractive_index_at_589_nm_by_polarisation": {"across c": 2.36, "along c": 1.99}, "birefringence_at_long_wavelengths": 0.282, "birefringence_at_589_nm": 0.368, "abbe_number": 15, "onset_of_direct_absorption_at_1_per_μm_eV": 3.94, "onset_above_band_gap_eV": 0.44, "onset_of_direct_absorption_at_10_per_μm_eV": 3.97, "direct_absorption_at_589_nm_per_μm": 0, "efficiency_of_an_ideal_solar_cell_0.5_μm_thick_by_direct_absorption_percent": 0.0}, "measured": ["Measured on CuAlO2 (R-3m): electronic permittivity 3.6 (single crystal, along c, refractive index from interference fringes)."], "structure": {"cell": {"a": 2.845, "c": 11.295}, "sites": [["Cu", "2c", "1/3", "2/3", 0.25], ["Al", "2a", 0, 0, 0], ["O", "4f", "1/3", "2/3", 0.0853]], "relaxed_in": "r²SCAN", "starting_structure": "a measured one from the Crystallography Open Database"}, "ground_state": {"method": "r²SCAN", "program": "dft", "energy_above_hull_meV_per_atom": 0, "magnetic_order": "none"}, "notes_on_the_results": {"notes": ["Every transition is moved up by 1.12 eV, which makes the least direct gap 3.94 eV, as in HSE06. The band gap in HSE06 is 3.50 eV, and without phonons nothing is absorbed between the two.", "The transition across r²SCAN's least direct gap, at a point near k = (0.47, 0, 0), is allowed: its Kane energy 2|p|²/m is 2.1 eV, as a mean over polarisations (3.2 across c and 0.00 along c).", "Some polarisation reaches 1 per μm at 3.94 eV, and at 4.04 eV all of them do, a spread of 0.10 eV. By axis, it is first reached at 3.94 eV across c and 4.04 eV along c.", "Up to 11 eV, the mean ε₂, smoothed, has peaks of 7.9 at 5.3 eV, 2.3 at 7.6 eV and 1.4 at 9.8 eV."]}, "run_times": {"this_property": ["HSE06 single point with band energies (8 atoms, 128 k-points, bands at 4 k-points): 17 s on 16 vCPUs (AMD EPYC).", "r²SCAN single point with independent-particle optics, 2 runs (8 atoms, 300 k-points): 5 s (1 k-point for the optics, 13 empty bands) and 1.8 min (21 empty bands) on 4 vCPUs (AMD EPYC).", "Together these used 12 vCPU-minutes."]}}